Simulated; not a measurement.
{"formula": "SeS", "space_group": "P2_12_12_1", "property": "electric field gradients and quadrupole couplings", "method": {"name": "r²SCAN+rVV10", "program": "dft", "known_error": "In our tests on 74 crystals, 83 quadrupole couplings of various elements lay typically 10% from the measured ones, and within 25% four times in five, though small ones can be far off."}, "notes": ["The gradients are for atoms at rest. Vzz is the tensor's principal value of largest size. A coupling is the size of eQVzz/h, for the isotope's tabulated quadrupole moment Q (Stone, IAEA, INDC(NDS)-0833, 2021). A site's number counts its element's sites in the structure's order.", "The remaining notes are on the crystal's structure and ground state.", "The gap in r²SCAN+rVV10 is typically 20 to 30% too narrow, by our tests."], "caution": "The crystal's structure or ground state is in some doubt; see the notes after the results.", "values": {"sites": {"Se1": {"Vzz_1e21_V_per_m2": -61.4, "asymmetry": 0.44}, "Se2": {"Vzz_1e21_V_per_m2": -65.0, "asymmetry": 0.4}, "S1": {"Vzz_1e21_V_per_m2": -23.6, "asymmetry": 0.59, "Vzz_axis": "at 84° to its shortest bond (to Se)", "isotope": "33S", "quadrupole_coupling_size_MHz": 39.6, "highest_NQR_line_MHz": 20.9}, "S2": {"Vzz_1e21_V_per_m2": -22.8, "asymmetry": 0.6, "Vzz_axis": "at 89° to its shortest bond (to Se)", "isotope": "33S", "quadrupole_coupling_size_MHz": 38.2, "highest_NQR_line_MHz": 20.2}}}, "structure": {"cell": {"a": 7.356, "b": 6.777, "c": 8.402}, "sites": [["Se", "4a", -0.0025, 0.1759, 0.0736], ["Se", "4a", 0.3114, 0.7745, 0.1034], ["S", "4a", 0.2485, 0.5708, 0.3108], ["S", "4a", 0.2463, 0.0648, 0.2009]], "relaxed_in": "r²SCAN+rVV10", "starting_structure": "a calculated one from the Alexandria database"}, "ground_state": {"method": "r²SCAN+rVV10", "program": "dft", "energy_above_hull_meV_per_atom": 56, "magnetic_order": "none"}, "notes_on_the_results": {"notes": ["By Löwdin's projections, S1's p orbital along the axis of Vzz holds 1.81 electrons, and the two across it 1.20 each on average; S2's p orbital along the axis of Vzz holds 1.80 electrons, and the two across it 1.20 each on average. These counts move charge from anions to cations, so they compare only between sites with like neighbours, and to about 0.03 electron. In our tests such counts followed large changes of a gradient, but not always those of about 10%.", "The remaining notes are on the crystal's structure and ground state.", "The crystal's relaxation moved far from the starting structure.", "Another structure of this formula, one built by analogy with a form of TeSe, in space group P1, lies 14 meV per atom below the crystal."]}, "run_times": {"this_property": ["r²SCAN+rVV10 single point with electric field gradients (16 atoms, 96 k-points): 11 s on 16 vCPUs (AMD EPYC).", "r²SCAN+rVV10 single point (16 atoms, 96 k-points): 17 s on 16 vCPUs (AMD EPYC).", "Together these used 7.5 vCPU-minutes."]}}